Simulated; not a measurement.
{"formula": "V2WRu5", "space_group": "Pbam", "property": "optical response and colour of a metal", "method": {"name": "r²SCAN", "program": "dft", "known_error": "In our tests on 21 metals, its reflectance near 633 nm missed the measured one by 4 percentage points in the median, but by 19 to 28 in copper, TiN and AuAl₂, and in an earlier test by 38 in VN."}, "notes": ["The spectrum is that of independent particles, without local fields or spin–orbit coupling. The free electrons' damping isn't calculated, but taken as 0.1 eV. The transitions between bands are smeared by 0.1 eV, and their lifetimes, which would smooth peaks and dips, are left out.", "A reflectance is a flat surface's at normal incidence, and the colour is that of its mirror reflection in daylight. They and ε are means over polarisations. The film is free-standing and has that mean ε, and the sunlight is AM1.5G. The sphere is far smaller than the wavelength, and a value for a range is a mean over photon energy.", "The lowest plasmon is taken as the first energy at which ε₁ rises through zero with an ε₂ under 2, or under 5 if that zero is sharp. The strongest peak of energy loss can lie far higher. Over 8 eV ε₁ often grazes zero, so the plasmon can be many eV wide, and another zero could have counted. Its energy hasn't been tested against measurement."], "structure": {"cell": {"a": 5.262, "b": 10.244, "c": 4.158}, "sites": [["V", "4g", 0.1538, 0.3553, 0], ["W", "2b", 0, 0, 0.5], ["Ru", "2d", 0, 0.5, 0.5], ["Ru", "4g", 0.1852, 0.1094, 0], ["Ru", "4h", 0.1343, 0.7687, 0.5]], "relaxed_in": "r²SCAN", "starting_structure": "a calculated one from the Alexandria database"}, "values": {"unscreened_plasma_energy_of_free_electrons_eV": 3.11, "least_unscreened_plasma_energy_over_polarisations_eV": 2.94, "polarisation_of_plasmon_and_onset": "along c", "lowest_plasmon_eV": 11.15, "interband_onset_eV": null, "reflectance_percent": {"450 nm": 66, "550 nm": 66, "633 nm": 64, "650 nm": 64}, "permittivity_at_633_nm": {"ε1": 15, "ε2": 50}, "interband_ε2": {"0.5 eV": 59, "0.75 eV": 45, "1 eV": 47, "1.25 eV": 48, "1.5 eV": 49, "2 eV": 50, "3 eV": 37, "5 eV": 12}, "colour_CIELAB": {"L*": 85, "a*": 0, "b*": 0, "C*": 0}, "sunlight_absorbed_by_an_opaque_piece_percent": 36, "daylight_through_a_10_nm_film_percent": 7, "width_of_hyperbolic_range_eV": 0.0, "absorption_of_a_small_sphere_in_water_um2_per_um3": {"400 to 700 nm": 5.8, "700 to 1350 nm": 2.0}, "mean_interband_ε2_from_800_to_2500_nm": 48}, "ground_state": {"method": "r²SCAN", "program": "dft", "energy_above_hull_meV_per_atom": 60, "magnetic_order": "none"}, "notes_on_the_results": {"notes": ["The free electrons' plasma energy is 3.11 eV (3.0 along a, 2.9 along b and 3.3 along c). The plasmon is given for light polarised along c, where the crystal conducts best. That polarisation's ε₁ first rises through zero at 0.42 eV, but with an ε₂ of 92 that is too damped to count as a plasmon. The lowest zero that is sharp, or has little loss, is the plasmon at 11.15 eV.", "For light polarised along c, the ε₂ of the transitions between bands is already over 1 at 0.3 eV, the lowest energy that is looked at, so no onset is given. A clear window, in which it stays under 1 just above the plasmon, is looked for only where the plasmon lies under 5 eV.", "At 633 nm, depending on the polarisation, it reflects 66% along a, 63% along b and 64% along c, a contrast of 2 points by the unrounded values.", "The absorption of a small sphere of it in water has no strong, clear peak between 0.5 and 5 eV, but rises to 32 μm² per μm³ by 5 eV. The sphere's plasmon needs ε₁ near −3.5 and a small ε₂.", "From 2.52 eV to 2.77 eV, ε₁ is negative for one polarisation and positive for another, and that is the widest of several such stretches. But to count as hyperbolic it has to be larger in size than ε₂ in both, and no such range is 0.05 eV wide. Within that stretch it comes nearest at 2.68 eV, where ε is −2.6 + 47i along a, 2.1 + 42i along b and −1.2 + 39i along c."]}, "run_times": {"this_property": ["r²SCAN single point with independent-particle optics (16 atoms, 252 k-points, 126-point k-mesh for the optics, 272 bands, k·p interpolation between the k-points): 7.0 min on 4 vCPUs (Intel Xeon)."]}}